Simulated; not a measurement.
{"formula": "TiNbB2", "space_group": "Amm2", "property": "Bader charges", "method": {"name": "r²SCAN, with Bader's analysis of the density", "program": "our DFT code", "known_error": "In our tests on over 100 crystals, our DFT code's and VASP's mean charges of an element differed by 0.01 e in the median, and by about 0.3 e at most, in perchlorates, where our DFT code's match a calculation with all the electrons."}, "notes": ["A Bader charge is not an oxidation state: in a salt it's usually smaller, and in an alloy it also counts how the atoms share the space.", "Our own script averages the atoms' charges, and gives any maximum of the density on a bond between two like atoms of a non-metal or metalloid to those atoms.", "Electrons between the atoms, as in an electride, count as an atom's unless the density has a maximum there."], "values": {"mean_charges_e": {"Ti": 1.39, "Nb": 0.95, "B": -1.17}, "mean_basin_volumes_Å3": {"Ti": 9.3, "Nb": 13.8, "B": 10.4}}, "structure": {"cell": {"a": 3.095, "b": 3.286, "c": 8.648}, "sites": [["Ti", "2a", 0, 0, 0], ["Nb", "2b", 0.5, 0, 0.2905], ["B", "2a", 0, 0, 0.7012], ["B", "2b", 0.5, 0, 0.5861]], "relaxed_in": "r²SCAN", "starting_structure": "a calculated one from the Materials Project"}, "ground_state": {"method": "r²SCAN", "program": "our DFT code", "energy_above_hull_meV_per_atom": 0, "magnetic_order": "none"}, "run_times": {"this_property": ["Our DFT code, r²SCAN single point with Bader charges (4 atoms, 4,800 k-points): 31 s on 4 vCPUs (AMD EPYC)."]}}